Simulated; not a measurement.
{"formula": "Ni2Mn3O8", "space_group": "Pmn2_1", "property": "orbital make-up of the electronic states", "method": {"name": "r²SCAN+U (U = 2.4 eV on Ni and 1.7 eV on Mn), with Löwdin's projections of the states", "program": "our DFT code", "known_error": "In our tests on eleven compounds of Cr to Ni, VASP's U, which acts on other orbitals than our DFT code's, gave the d states 1 to 9 points more of the valence edge, in one made the lowest empty state another band's, and moved the d states' centre up by up to 0.4 eV and the anion's p down by up to 0.6 in the five where those were compared, while another choice of orbitals often changes a share by 10 to 60% of itself."}, "notes": ["Our DFT code projects the states on free atoms' orbitals, made orthogonal by Löwdin's method, and our own script averages over energy, so counts and shares are approximate.", "A shell's centre is the mean energy of the middle 80% of its filled states, over all its element's atoms, and its marks are the means around their 10% and 90% points. Its count includes its share of the bonds, so a formally empty shell has one too.", "What a shell has below the lowest energy that is counted, as in the 2s bands of N, O and F, is left out, so its count can be short.", "Energies are from the valence-band top, and states are counted down to −12 eV. A shell may have gaps between its marks, so its centre is a mean and needn't be a level. Weight in a distant band can pull a mark far out, and the centre too.", "The U lowers the filled states of the shell that it acts on and raises the empty ones, so these figures depend on its size.", "The shares of the highest filled and the lowest empty state are means over any states that are degenerate with them. Those within 0.3 eV can differ, since a flatter band nearby can outweigh that state.", "The rest of the states lies in shells that aren't named, such as most elements' outer s, or in no orbital, as between the atoms. Most metals' empty p shells aren't projected on, so their neighbours' counts and shares take in part of that weight.", "The remaining notes are on the crystal's structure and ground state.", "In our tests on oxides, the gap in r²SCAN with a U missed measured ones by 0.5 eV on average, and was about as often too wide as too narrow.", "r²SCAN+U can choose the wrong magnetic order, or give one to a crystal that really has none."], "caution": "The crystal's structure or ground state is in some doubt; see the notes after the results.", "values": {"filled_shells": {"Ni 3d": {"electrons_per_atom": 8.1, "centre_eV": -2.71, "lower_mark_eV": -5.4, "upper_mark_eV": -0.8}, "Mn 3d": {"electrons_per_atom": 4.8, "centre_eV": -3.98, "lower_mark_eV": -6.3, "upper_mark_eV": -1.4}, "O 2p": {"electrons_per_atom": 5.0, "centre_eV": -3.21, "lower_mark_eV": -5.9, "upper_mark_eV": -0.6}}, "shares_within_0.3_eV_of_the_valence_band_top_percent": {"O 2p": 71, "Ni 3d": 17, "Mn 3d": 9, "the rest": 2}, "shares_within_0.3_eV_of_the_conduction_band_bottom_percent": {"Mn 3d": 52, "O 2p": 29, "Ni 3d": 9, "the rest": 10}, "shares_of_the_highest_filled_state_percent": {"O 2p": 78, "Ni 3d": 17, "Mn 3d": 5, "the rest": 1}, "shares_of_the_lowest_empty_state_percent": {"Mn 3d": 54, "O 2p": 23, "Ni 3d": 11, "the rest": 12}, "other_spins_edge_below_the_valence_band_top_eV": 0.0, "other_spins_edge_above_the_conduction_band_bottom_eV": 0.55, "top_and_bottom_have_opposite_spins": true}, "structure": {"cell": {"a": 5.698, "b": 4.888, "c": 9.315}, "sites": [["Ni", "2a", 0, 0.1868, 0], ["Ni", "2a", 0, 0.2104, 0.4096], ["Mn", "2a", 0, 0.7948, 0.7204], ["Mn", "4b", 0.2397, 0.6973, 0.2159], ["O", "2a", 0, 0.1227, 0.6129], ["O", "2a", 0, 0.4626, 0.8256], ["O", "2a", 0, 0.563, 0.3257], ["O", "2a", 0, 0.8381, 0.1065], ["O", "4b", 0.2263, -0.012, 0.8377], ["O", "4b", 0.235, 0.6244, 0.6099]], "relaxed_in": "r²SCAN+U (U = 2.4 eV on Ni and 1.7 eV on Mn)", "starting_structure": "a guess, made by putting other elements into another crystal's structure, and relaxing or resizing it with learned potentials"}, "ground_state": {"method": "r²SCAN+U", "program": "our DFT code", "energy_above_hull_meV_per_atom": 35, "magnetic_order": "ferrimagnetic"}, "notes_on_the_results": {"notes": ["The remaining notes are on the crystal's structure and ground state.", "Another structure of this formula, one from OQMD in space group C2/m, lies 6 meV per atom below the crystal.", "The electrons with a U may settle in several states, and this is the lowest that a search found in this cell."]}, "run_times": {"this_property": ["Our DFT code, r²SCAN+U single point with density of states (26 atoms, 75 k-points, 720-point k-mesh for the density of states, spin-polarised): 3.6 min on 16 vCPUs (AMD EPYC)."]}}